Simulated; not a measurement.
{"material": "amorphous SiO₂/largely crystalline HfO₂ with an oxide layer of 75% In and 25% Ta", "family": "dipole layers between amorphous silica and largely crystalline hafnia", "design": {"dopant": "Ta", "codopant": "In", "share": 75}, "added_cations_1e14_per_cm2": {"In": 5.44, "Ta": 1.81}, "method": "Learned potentials made this structure. NEP89 quenched the two films, and PET-MAD relaxed them, and then, with every mass set to 25 u, melted the middle of the stack at 5000 K, held it at 3200 K for 4.5 ps, cooled it to 1400 K in 9 ps and then to 100 K, and relaxed it. r²SCAN at 500 eV (PAW, Γ point, dipole correction) then relaxed it for up to 12 steps, towards 0.12 eV/Å. Atoms tagged 0 stayed where the potentials put them, and those tagged 2 moved as one body. The undoped stacks' and crystalline oxides' values were calculated beforehand in the DFT code, with the same PAW files. A threshold shift is the vacuum step of a blank, which is the same stack with a layer of HfO₂, less this stack's.", "check_against_measurements": "This method missed its check: for six elements, differences between mean shifts were 0.32 V off, where 0.25 was allowed and predicting no change gives 0.44. That supports a large change's direction, and not its size. The other quantities are unchecked. No measured shift was compared for In.", "limits": "There is no silicon channel, gate metal or fixed charge, and the layer was put at the interface by hand. The potentials have no explicit long-range electrostatics. PET-MAD's energies favour large dipoles more than r²SCAN's do, so it probably exaggerates differences between layers. The slab's free faces can set its gap. The melt's height is fixed by an assumed volume for each oxide, which the added thickness mostly repeats.", "note": "This is one small glass. Its step scatters from glass to glass by 0.6 to 1.2 V, depending on the layer, so only the mean of many is a prediction. A state's shares are as the DFT code divides it among the atoms, and another division would give other shares.", "zero_of_the_shifts": "The blank only adds HfO₂ to HfO₂, which should shift nothing, yet its vacuum step lies 0.26 ± 0.05 V from that of the stack with no layer, for an unknown cause. So the zero of these shifts is unsure by about that much, and those from the blank were mostly more negative than the measured ones. This layer's mean shift is negative from the blank and positive from the stack with no layer, so the calculation doesn't show which way it moves a threshold.", "threshold_shift_of_all_cells_V": {"mean": -0.159, "standard_error": 0.066, "cells": 127, "mean_from_the_stack_with_no_layer": 0.106}, "r2SCAN": {"vacuum_step_hafnia_less_silica_eV": -1.934, "slab_gap_eV": 2.753, "highest_filled_state_shares": {"Si": 0.03, "O": 0.95, "Hf": 0.0, "In": 0.02, "Ta": 0.0}, "lowest_empty_state_shares": {"Si": 0.03, "O": 0.52, "Hf": 0.06, "In": 0.39, "Ta": 0.01}, "threshold_shift_V": 0.667, "largest_force_left_eV_per_angstrom": 0.103, "dopants": {"In": {"effective_coordination_number": 4.7, "oxygen_bond_angstrom": 2.126, "share_of_its_oxygens_on_Si": 0.39, "share_of_its_oxygens_on_Hf": 0.61}, "Ta": {"effective_coordination_number": 5.56, "oxygen_bond_angstrom": 1.963, "share_of_its_oxygens_on_Si": 0.3, "share_of_its_oxygens_on_Hf": 0.5}}, "Si_O_Si_bridges": 42, "oxygens_on_one_Si": 12, "O_O_bonds": 0}, "structure_from_the_learned_potentials": {"cell_angstrom": [10.5, 10.5, 29.0], "elements": "Si O Si O O O O O O Si O O Si O O O Si O O O Si O O O Si O O O O O Si O Si Si Si Si Si Si O O O O O Si Si O O O Si O O Si O Si Si O O Si O Si O O O O Si O O O O O Si O O O O Hf O O O O Hf O O Hf O Hf Hf O O O O O Hf O Hf O Hf O Hf Hf Hf O Hf O Hf O Hf O Hf O O Hf O O Hf O Hf O O O O O O Hf Hf Hf Hf O O O O Hf O O O O O O O O O Hf O O In O O O O In O In Ta O Ta O O In In O O O In O O O", "tags": "1101011001111011100000001111101011110001110010010010100110011011100100011222211212221212111121121112121222112221121122111211122112222222111122121111111111111111111111", "positions_angstrom": [[0.7, 5.42, 12.428], [8.609, 3.006, 13.313], [9.562, 9.841, 6.612], [10.287, 8.919, 12.392], [8.583, 8.67, 6.003], [1.831, 6.439, 11.716], [2.574, 1.853, 11.969], [3.155, 3.699, 8.167], [9.185, 4.072, 5.907], [6.098, 0.675, 15.778], [2.702, 0.25, 9.982], [7.872, 10.26, 12.273], [7.506, 8.457, 9.811], [2.905, 9.26, 7.899], [3.446, 8.105, 10.298], [5.434, 3.428, 9.841], [2.54, 9.215, 9.496], [1.441, 1.63, 7.602], [7.373, 2.01, 6.086], [2.531, 6.176, 7.616], [7.741, 3.559, 6.538], [5.068, 5.57, 7.896], [2.299, 7.861, 5.676], [6.284, 1.317, 8.358], [1.706, 1.321, 10.743], [1.371, 2.676, 9.875], [6.5, 9.674, 10.138], [7.267, 5.114, 12.274], [5.332, 9.551, 12.476], [8.574, 0.166, 7.628], [5.616, 8.783, 13.844], [7.752, 3.458, 8.193], [0.012, 8.035, 13.702], [6.795, 2.736, 9.334], [8.423, 3.938, 11.906], [6.399, 10.412, 11.579], [7.122, 0.737, 7.101], [2.515, 6.272, 5.999], [0.587, 4.054, 7.622], [0.274, 0.525, 11.021], [5.947, 1.41, 11.525], [3.381, 5.438, 10.015], [2.121, 0.061, 5.698], [1.067, 1.28, 6.033], [6.388, 6.504, 12.086], [4.037, 5.784, 5.522], [10.129, 0.573, 5.699], [1.033, 8.777, 9.934], [3.575, 5.255, 8.451], [0.416, 9.106, 7.123], [9.944, 4.635, 11.686], [7.108, 8.424, 6.702], [10.325, 6.437, 13.396], [5.492, 5.781, 6.336], [1.964, 9.177, 6.573], [7.11, 7.244, 10.834], [7.103, 1.767, 15.095], [1.657, 3.068, 8.338], [7.347, 8.009, 8.262], [3.336, 6.666, 11.048], [9.025, 8.964, 10.086], [6.373, 9.893, 6.543], [10.125, 4.323, 15.412], [4.746, 6.434, 11.875], [10.364, 9.436, 10.839], [0.985, 2.749, 5.324], [1.237, 5.369, 5.451], [7.928, 3.04, 10.641], [6.233, 7.219, 6.07], [6.572, 4.59, 6.01], [0.334, 4.105, 6.021], [6.477, 7.415, 13.5], [5.884, 5.591, 18.473], [2.317, 8.224, 21.855], [0.554, 3.29, 23.67], [4.066, 7.11, 22.142], [5.812, 5.704, 21.656], [0.083, 7.328, 20.043], [4.57, 1.054, 15.796], [7.57, 0.483, 23.607], [5.878, 0.511, 19.245], [4.062, 3.294, 23.669], [0.561, 0.481, 23.613], [4.06, 1.859, 22.144], [7.419, 1.812, 19.987], [0.566, 7.107, 22.149], [9.306, 2.494, 19.289], [7.558, 3.293, 23.666], [8.036, 4.229, 19.59], [1.677, 4.494, 13.288], [6.817, 7.626, 17.05], [1.872, 5.908, 15.766], [9.308, 4.443, 23.244], [9.568, 8.652, 17.736], [5.971, 3.921, 19.532], [2.304, 0.447, 21.659], [9.308, 9.179, 19.656], [2.329, 3.425, 18.208], [3.64, 2.435, 16.946], [2.308, 4.442, 23.244], [2.841, 7.912, 18.677], [5.81, 2.975, 21.849], [9.344, 5.825, 19.428], [4.059, 5.734, 23.61], [0.556, 1.857, 22.142], [4.072, 8.542, 23.67], [8.422, 3.314, 15.588], [6.702, 0.249, 17.23], [5.811, 4.444, 23.238], [7.566, 8.543, 23.668], [5.817, 8.227, 21.847], [6.023, 7.698, 18.988], [2.168, 0.926, 17.49], [9.309, 5.703, 21.663], [2.293, 4.566, 19.858], [4.053, 1.297, 20.003], [9.319, 9.695, 23.239], [9.32, 8.225, 21.855], [5.419, 2.474, 18.212], [7.298, 9.468, 19.503], [4.72, 9.359, 18.822], [0.571, 8.54, 23.676], [4.042, 7.289, 17.088], [1.012, 4.617, 17.007], [2.197, 0.746, 19.513], [7.561, 1.859, 22.138], [5.819, 9.692, 23.239], [7.771, 7.099, 19.971], [9.859, 5.859, 17.47], [5.814, 0.45, 21.656], [7.557, 5.735, 23.616], [7.566, 7.11, 22.143], [4.063, 0.483, 23.612], [2.307, 2.971, 21.858], [9.315, 0.45, 21.652], [2.302, 5.699, 21.66], [0.697, 1.922, 20.102], [7.411, 5.01, 15.658], [4.122, 4.108, 20.209], [4.328, 3.641, 13.298], [0.56, 5.732, 23.62], [2.318, 9.692, 23.244], [2.042, 6.02, 18.526], [9.308, 2.977, 21.85], [8.598, 0.884, 13.701], [1.612, 9.397, 19.356], [0.175, 4.254, 19.404], [6.521, 9.784, 14.864], [9.477, 0.261, 15.531], [8.064, 9.226, 16.44], [9.318, 8.135, 14.859], [4.382, 2.688, 11.461], [3.2, 4.416, 14.487], [2.167, 3.232, 15.687], [2.88, 7.606, 15.486], [9.101, 2.798, 17.357], [4.229, 8.662, 14.635], [5.579, 5.868, 16.385], [0.482, 10.21, 17.022], [4.483, 4.077, 16.101], [1.952, 8.635, 16.836], [9.717, 0.452, 18.765], [9.136, 6.226, 15.57], [4.084, 6.141, 14.662], [4.179, 7.166, 20.001], [1.489, 8.274, 14.281]]}, "structure_after_r2SCAN": {"cell_angstrom": [10.5, 10.5, 29.0], "elements": "Si O Si O O O O O O Si O O Si O O O Si O O O Si O O O Si O O O O O Si O Si Si Si Si Si Si O O O O O Si Si O O O Si O O Si O Si Si O O Si O Si O O O O Si O O O O O Si O O O O Hf O O O O Hf O O Hf O Hf Hf O O O O O Hf O Hf O Hf O Hf Hf Hf O Hf O Hf O Hf O Hf O O Hf O O Hf O Hf O O O O O O Hf Hf Hf Hf O O O O Hf O O O O O O O O O Hf O O In O O O O In O In Ta O Ta O O In In O O O In O O O", "tags": "1101011001111011100000001111101011110001110010010010100110011011100100011222211212221212111121121112121222112221121122111211122112222222111122121111111111111111111111", "positions_angstrom": [[0.679, 5.453, 12.262], [8.701, 2.952, 13.14], [9.562, 9.841, 6.612], [10.284, 9.034, 12.374], [8.583, 8.67, 6.003], [1.83, 6.508, 11.633], [2.54, 1.834, 11.985], [3.155, 3.699, 8.167], [9.185, 4.072, 5.907], [6.15, 0.66, 15.515], [2.684, 0.276, 9.973], [7.792, 10.169, 12.188], [7.505, 8.46, 9.799], [2.905, 9.26, 7.899], [3.47, 8.127, 10.255], [5.427, 3.41, 9.81], [2.547, 9.237, 9.488], [1.441, 1.63, 7.602], [7.373, 2.01, 6.086], [2.531, 6.176, 7.616], [7.741, 3.559, 6.538], [5.068, 5.57, 7.896], [2.299, 7.861, 5.676], [6.284, 1.317, 8.358], [1.686, 1.338, 10.74], [1.375, 2.7, 9.878], [6.445, 9.64, 10.074], [7.285, 5.072, 12.199], [5.262, 9.422, 12.389], [8.574, 0.166, 7.628], [5.568, 8.691, 13.774], [7.752, 3.458, 8.193], [0.007, 8.053, 13.618], [6.781, 2.716, 9.298], [8.442, 3.921, 11.778], [6.315, 10.343, 11.53], [7.122, 0.737, 7.101], [2.515, 6.272, 5.999], [0.587, 4.054, 7.622], [0.23, 0.569, 10.97], [5.862, 1.34, 11.533], [3.374, 5.432, 10.007], [2.121, 0.061, 5.698], [1.067, 1.28, 6.033], [6.406, 6.468, 12.032], [4.037, 5.784, 5.522], [10.129, 0.573, 5.699], [1.04, 8.801, 9.928], [3.575, 5.255, 8.451], [0.416, 9.106, 7.123], [9.925, 4.666, 11.514], [7.108, 8.424, 6.702], [10.31, 6.487, 13.203], [5.492, 5.781, 6.336], [1.964, 9.177, 6.573], [7.157, 7.235, 10.82], [7.2, 1.711, 14.853], [1.657, 3.068, 8.338], [7.347, 8.009, 8.262], [3.353, 6.691, 11.002], [9.024, 8.979, 10.047], [6.373, 9.893, 6.543], [10.105, 4.389, 15.026], [4.772, 6.44, 11.8], [10.353, 9.469, 10.793], [0.985, 2.749, 5.324], [1.237, 5.369, 5.451], [7.909, 2.957, 10.588], [6.233, 7.219, 6.07], [6.572, 4.59, 6.01], [0.334, 4.105, 6.021], [6.472, 7.333, 13.47], [5.783, 5.53, 18.24], [2.308, 8.082, 21.527], [0.545, 3.148, 23.342], [4.057, 6.968, 21.814], [5.803, 5.561, 21.328], [0.301, 7.115, 19.698], [4.627, 1.05, 15.457], [7.561, 0.341, 23.279], [5.895, 0.453, 18.977], [4.053, 3.152, 23.341], [0.552, 0.339, 23.285], [4.051, 1.717, 21.816], [7.462, 1.745, 19.696], [0.557, 6.965, 21.821], [9.326, 2.422, 18.954], [7.549, 3.151, 23.338], [8.012, 4.132, 19.128], [1.649, 4.469, 13.061], [6.727, 7.562, 16.804], [1.846, 5.743, 15.56], [9.3, 4.301, 22.916], [9.504, 8.536, 17.527], [5.927, 3.867, 19.246], [2.296, 0.305, 21.331], [9.326, 9.196, 19.379], [2.231, 3.057, 17.996], [3.635, 2.302, 16.668], [2.299, 4.3, 22.916], [2.335, 7.571, 18.634], [5.801, 2.832, 21.521], [9.281, 5.735, 19.123], [4.05, 5.592, 23.282], [0.547, 1.714, 21.814], [4.063, 8.4, 23.342], [8.501, 3.277, 15.294], [6.742, 0.265, 16.985], [5.802, 4.302, 22.91], [7.557, 8.401, 23.34], [5.808, 8.085, 21.519], [5.875, 7.67, 18.717], [2.248, 0.641, 17.149], [9.3, 5.561, 21.335], [2.224, 4.207, 19.614], [4.024, 1.215, 19.712], [9.31, 9.553, 22.911], [9.311, 8.082, 21.527], [5.394, 2.418, 17.941], [7.324, 9.406, 19.258], [4.801, 9.374, 18.537], [0.562, 8.398, 23.348], [3.885, 7.186, 17.051], [0.867, 4.353, 16.771], [2.188, 0.629, 19.164], [7.552, 1.717, 21.81], [5.81, 9.55, 22.911], [7.738, 6.985, 19.669], [9.849, 5.769, 17.209], [5.804, 0.308, 21.328], [7.548, 5.593, 23.288], [7.557, 6.968, 21.815], [4.054, 0.341, 23.284], [2.298, 2.829, 21.53], [9.306, 0.308, 21.324], [2.293, 5.556, 21.332], [0.693, 1.798, 19.786], [7.39, 4.882, 15.511], [4.093, 3.995, 19.961], [4.327, 3.664, 13.171], [0.551, 5.59, 23.292], [2.308, 9.55, 22.916], [1.972, 5.625, 18.235], [9.299, 2.835, 21.522], [8.737, 0.799, 13.464], [1.326, 9.364, 19.165], [0.089, 4.133, 19.186], [6.517, 9.725, 14.695], [9.524, 0.188, 15.294], [8.017, 9.172, 16.255], [9.248, 8.103, 14.705], [4.345, 2.652, 11.387], [3.11, 4.369, 14.322], [2.114, 3.082, 15.446], [2.842, 7.458, 15.435], [9.548, 2.865, 16.999], [4.216, 8.555, 14.621], [5.53, 5.79, 16.16], [0.478, 10.063, 16.717], [4.368, 4.027, 15.955], [1.738, 8.339, 16.813], [9.626, 0.426, 18.369], [9.049, 6.196, 15.36], [4.051, 6.08, 14.518], [4.021, 7.164, 19.712], [1.447, 8.293, 14.272]]}, "run_times": ["melt and quench of 2 cells with the learned potential PET-MAD, 64 runs (166 atoms): 2,047 to 6,101 s each on 4 vCPUs (AMD EPYC, Intel Xeon).", "r²SCAN relaxation, 128 runs (166 atoms): 127 to 1,337 s each on 16 vCPUs (AMD EPYC, Intel Xeon).", "HSE06 single point, 4 runs (166 atoms): 655 to 1,292 s each on 16 vCPUs (AMD EPYC, Intel Xeon)."]}